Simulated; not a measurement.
{"formula": "MoPt6Zn", "space_group": "P4/mmm", "property": "magnetic ordering temperature, exchange couplings and magnons", "method": {"name": "r²SCAN linear response, with a classical Monte Carlo", "program": "The DFT code and UppASD 6.0.2"}, "notes": ["The spins are turned slightly, with all the electrons free to relax, and the energy is mapped on E = −Σ J e·e over pairs of unit vectors, so a positive J favours parallel spins.", "The Curie–Weiss temperature is much rougher than an ordering temperature, and can have the wrong sign where couplings compete.", "A coupling's neighbours are the number of such pairs that an atom of its first site has, on average.", "The values leave out spin–orbit coupling.", "The remaining notes are on the crystal's structure and ground state.", "r²SCAN can give a metal moments that are too large, or that the real one lacks, and can choose the wrong order."], "caution": "Some of these results are doubtful; see the notes after them.", "values": {"neel_temperature_K": 109, "mean_field_temperature_K": 195, "curie_weiss_temperature_K": 164, "model_keeps_the_order": true, "magnon_bandwidth_meV": 302, "mean_spins_with_what_they_induce_μB": {"Mo": 0.59}, "chief_couplings": [{"pair": "Mo–Mo", "distance_Å": 3.92, "neighbours": 4, "spins": "parallel", "J_meV": 6.26}, {"pair": "Mo–Mo", "distance_Å": 5.55, "neighbours": 4, "spins": "parallel", "J_meV": 7.99}, {"pair": "Mo–Mo", "distance_Å": 7.85, "neighbours": 4, "spins": "parallel", "J_meV": 0.47}, {"pair": "Mo–Mo", "distance_Å": 8.78, "neighbours": 8, "spins": "parallel", "J_meV": -0.54}, {"pair": "Mo–Mo", "distance_Å": 9.57, "neighbours": 8, "spins": "opposed", "J_meV": -0.3}, {"pair": "Mo–Mo", "distance_Å": 11.1, "neighbours": 4, "spins": "parallel", "J_meV": -2.19}, {"pair": "Mo–Mo", "distance_Å": 11.77, "neighbours": 4, "spins": "parallel", "J_meV": 0.6}]}, "structure": {"cell": {"a": 3.925, "c": 7.797}, "sites": [["Mo", "1a", 0, 0, 0], ["Pt", "1c", 0.5, 0.5, 0], ["Pt", "1d", 0.5, 0.5, 0.5], ["Pt", "4i", 0, 0.5, 0.2463], ["Zn", "1b", 0, 0, 0.5]], "relaxed_in": "r²SCAN", "starting_structure": "a calculated one, made by putting other elements into a structure from the Materials Project or the Crystallography Open Database and relaxing it with the learned potential PET-OMat"}, "ground_state": {"method": "r²SCAN", "program": "dft", "energy_above_hull_meV_per_atom": 0, "magnetic_order": "antiferromagnetic"}, "notes_on_the_results": {"notes": ["In this calculation it is a metal.", "All of one atom's couplings add up to: Mo +50.4 meV. In such a sum each counts as positive where it favours this order. The model fades them out between 12 and 24 Å, and each sum is of the faded ones, though the chief couplings are given whole. In the model, parallel spins lie 4.0 meV per spin above this order, with the structure held.", "In the model this order is stable against every small turn, so no spiral, canting or other order lies lower.", "Moments this small change their size as they turn, which the model leaves out, so the temperatures may be wrong by a factor of two or more.", "The magnons are from linear spin-wave theory without anisotropy, and long waves travel at 17 km/s in the fastest direction. The long waves' speed in the slowest direction couldn't be settled. But the long waves depend too much on distant couplings for that to be given as a value. The higher magnons would be broadened by the electrons' spin flips. The model holds these small moments at a fixed size, so its magnons may be far off.", "The response is on a k-mesh of 400 points, with a smearing of 0.1 eV.", "A metal's distant couplings converge slowly. In our test on 142 metals of up to 16 atoms, by the force theorem, a k-mesh 1.5 times as fine, with the couplings faded out by 36 Å, changed the mean-field temperature by a median 1%. It changed those stiffnesses and magnon speeds that we would give as values by a median 3%, and one in ten by over 14%, and it reversed the order's stability against small turns in 9 of the metals."]}, "run_times": {"this_property": ["r²SCAN single point (16 atoms, 64 k-points, spin-polarised, light settings): 20 s on 4 vCPUs (AMD EPYC).", "r²SCAN single point with exchange couplings (16 atoms, 400 k-points, spin-polarised): 9.4 min on 16 vCPUs (Intel Xeon).", "UppASD, classical Heisenberg Monte Carlo temperature scan with the model's ground state and spin waves (2 spins and 470 couplings per cell, supercells of some thousands of spins): 4.2 min on 2 vCPUs (AMD EPYC).", "Together these used 2.7 vCPU-hours."]}}